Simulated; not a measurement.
{"series": "Asymmetric high-angle grain boundaries in WSi2 (C11b)", "what_changes": "the misorientation and the plane, drawn at random from those that fit a small cell, and not from a real film's", "about": "These values are gathered from the members' own records, and the series may have further members that aren't given here. A pair of members is compared in the methods that have both. The methods disagree on it if two put it in opposite orders, each by more than any stated margin, and it's otherwise too close to tell if one is within that margin. Signs are counted likewise. A percentage is null where the mean size is within the margin. Agreement between methods doesn't show that they're right.", "quantities": [{"quantity": "the specific resistance at 300 K, in fΩ m²", "methods_and_checks": ["Plane-wave DFT, of one flat boundary in a small repeat, which r²SCAN relaxed from learned potentials' proposals. A resistance is from the Landauer transmission, and leaves out the perfect crystals' ballistic one. We found no usable measurement of the resistance of a boundary or fault in such a compound. On elemental metals' clean boundaries this method missed its lab check, as in earlier studies, since real polycrystals resisted up to several times as much. These energies haven't been compared with measurements."], "members": [{"member": "asymmetric 39° boundary (2 -1 2)/(3 -7 14)", "note": "Fewer than two of the independent searches ended on a form that r²SCAN puts within 0.03 J/m² of this one, so a lower one may well exist. In r²SCAN, PBEsol, LAK and PBEsol+SOC: a crystal has few channels. ", "r²SCAN": 13.5, "PBEsol": 12.7, "LAK": 13.1, "PBEsol+SOC": 12.4}, {"member": "asymmetric 45° boundary (-3 0 -1)/(5 -3 4)", "note": "This conductor has so few channels that over a quarter find none across the boundary at the same wavevector of this repeat. A boundary with no short repeat may resist quite differently. In r²SCAN another form, within 0.01 J/m² of this one, resists 143% more. In r²SCAN, PBEsol, LAK and PBEsol+SOC: a crystal has few channels. ", "r²SCAN": 24.3, "PBEsol": 23.4, "LAK": 24.4, "PBEsol+SOC": 22.3}, {"member": "asymmetric 47° boundary (-3 7 -6)/(-3 1 -6)", "note": "Fewer than two of the independent searches ended on a form that r²SCAN puts within 0.03 J/m² of this one, so a lower one may well exist. In r²SCAN, PBEsol, LAK and PBEsol+SOC: a crystal has few channels. ", "r²SCAN": 24.8, "PBEsol": 21.6, "LAK": 26.5, "PBEsol+SOC": 20.1}, {"member": "asymmetric 50° boundary (-3 0 1)/(-5 -1 8)", "note": "Fewer than two of the independent searches ended on a form that r²SCAN puts within 0.03 J/m² of this one, so a lower one may well exist. This conductor has so few channels that over a quarter find none across the boundary at the same wavevector of this repeat. A boundary with no short repeat may resist quite differently. In r²SCAN, PBEsol, LAK and PBEsol+SOC: a crystal has few channels. ", "r²SCAN": 61.1, "PBEsol": 44.7, "LAK": 67.8, "PBEsol+SOC": 40.9}, {"member": "asymmetric 56° boundary (-1 1 -10)/(1 0 1)", "note": "Fewer than two of the independent searches ended on a form that r²SCAN puts within 0.03 J/m² of this one, so a lower one may well exist. In r²SCAN, PBEsol, LAK and PBEsol+SOC: a crystal has few channels. ", "r²SCAN": 14.0, "PBEsol": 12.7, "LAK": 15.2, "PBEsol+SOC": 13.7}, {"member": "asymmetric 59° boundary (-9 3 4)/(7 -1 -16)", "note": "Fewer than two of the independent searches ended on a form that r²SCAN puts within 0.03 J/m² of this one, so a lower one may well exist. In r²SCAN, PBEsol, LAK and PBEsol+SOC: a crystal has few channels. ", "r²SCAN": 23.2, "PBEsol": 20.0, "LAK": 23.8, "PBEsol+SOC": 19.1}, {"member": "asymmetric 60° boundary (-9 3 4)/(-5 -1 20)", "note": "In r²SCAN another form, within 0.02 J/m² of this one, resists 28% more. In r²SCAN, PBEsol, LAK and PBEsol+SOC: a crystal has few channels. ", "r²SCAN": 15.3, "PBEsol": 14.2, "LAK": 15.5, "PBEsol+SOC": 14.7}, {"member": "asymmetric 64° boundary (7 -5 10)/(3 -1 22)", "note": "Fewer than two of the independent searches ended on a form that r²SCAN puts within 0.03 J/m² of this one, so a lower one may well exist. In r²SCAN, PBEsol, LAK and PBEsol+SOC: a crystal has few channels. ", "r²SCAN": 14.2, "PBEsol": 13.5, "LAK": 14.3, "PBEsol+SOC": 13.5}, {"member": "asymmetric 67° boundary (-4 7 -1)/(1 -6 13)", "note": "In r²SCAN, PBEsol, LAK and PBEsol+SOC: a crystal has few channels. ", "r²SCAN": 53.7, "PBEsol": 46.1, "LAK": 54.1, "PBEsol+SOC": 41.5}, {"member": "asymmetric 70° boundary (1 -1 0)/(5 -1 -12)", "note": "In r²SCAN, PBEsol, LAK and PBEsol+SOC: a crystal has few channels. ", "r²SCAN": 12.2, "PBEsol": 11.6, "LAK": 12.8, "PBEsol+SOC": 12.5}, {"member": "asymmetric 83° boundary (1 0 -1)/(-3 3 -2)", "note": "This conductor has so few channels that over a quarter find none across the boundary at the same wavevector of this repeat. A boundary with no short repeat may resist quite differently. In r²SCAN, PBEsol, LAK and PBEsol+SOC: a crystal has few channels. ", "r²SCAN": 30.4, "PBEsol": 29.0, "LAK": 31.5, "PBEsol+SOC": 29.8}, {"member": "asymmetric 88° boundary (9 2 -1)/(-4 3 -19)", "note": "In r²SCAN another form, within 0.02 J/m² of this one, resists 15% more. In r²SCAN, PBEsol, LAK and PBEsol+SOC: a crystal has few channels. ", "r²SCAN": 20.6, "PBEsol": 20.0, "LAK": 20.6, "PBEsol+SOC": 19.9}, {"member": "asymmetric 91° boundary (9 -1 2)/(0 1 -5)", "note": "Fewer than two of the independent searches ended on a form that r²SCAN puts within 0.03 J/m² of this one, so a lower one may well exist. In r²SCAN, PBEsol, LAK and PBEsol+SOC: a crystal has few channels. ", "r²SCAN": 13.3, "PBEsol": 12.1, "LAK": 13.5, "PBEsol+SOC": 12.3}], "agreement": {"margin": 5.0, "all methods": {"on_each_member's_sign": {"agree": 13, "disagree": 0}, "on_each_pair's_order": {"agree": 54, "disagree": 0, "too_close_to_tell": 24}}, "PBEsol against r²SCAN": {"on_each_member's_sign": {"agree": 13, "disagree": 0}, "on_each_pair's_order": {"agree": 56, "disagree": 0, "too_close_to_tell": 22}, "mean_difference": -3.0, "mean_absolute_difference_as_percent_of_the_mean_size": 12.2, "mean_absolute_difference_in_changes_between_members_as_percent_of_their_mean_size": 23.8}, "LAK against r²SCAN": {"on_each_member's_sign": {"agree": 13, "disagree": 0}, "on_each_pair's_order": {"agree": 56, "disagree": 0, "too_close_to_tell": 22}, "mean_difference": 0.962, "mean_absolute_difference_as_percent_of_the_mean_size": 4.1, "mean_absolute_difference_in_changes_between_members_as_percent_of_their_mean_size": 9.6}, "PBEsol+SOC against r²SCAN": {"on_each_member's_sign": {"agree": 13, "disagree": 0}, "on_each_pair's_order": {"agree": 55, "disagree": 0, "too_close_to_tell": 23}, "mean_difference": -3.68, "mean_absolute_difference_as_percent_of_the_mean_size": 15.1, "mean_absolute_difference_in_changes_between_members_as_percent_of_their_mean_size": 34.1}}}, {"quantity": "the energy, in J/m²", "methods_and_checks": ["Plane-wave DFT, of one flat boundary in a small repeat, which r²SCAN relaxed from learned potentials' proposals. A resistance is from the Landauer transmission, and leaves out the perfect crystals' ballistic one. We found no usable measurement of the resistance of a boundary or fault in such a compound. On elemental metals' clean boundaries this method missed its lab check, as in earlier studies, since real polycrystals resisted up to several times as much. These energies haven't been compared with measurements."], "members": [{"member": "asymmetric 39° boundary (2 -1 2)/(3 -7 14)", "note": "Fewer than two of the independent searches ended on a form that r²SCAN puts within 0.03 J/m² of this one, so a lower one may well exist. In r²SCAN, PBEsol, LAK and PBEsol+SOC: a crystal has few channels. ", "r²SCAN": 2.41, "PBEsol": 2.36, "RPBE": 2.11}, {"member": "asymmetric 45° boundary (-3 0 -1)/(5 -3 4)", "note": "This conductor has so few channels that over a quarter find none across the boundary at the same wavevector of this repeat. A boundary with no short repeat may resist quite differently. In r²SCAN another form, within 0.01 J/m² of this one, resists 143% more. In r²SCAN, PBEsol, LAK and PBEsol+SOC: a crystal has few channels. ", "r²SCAN": 2.02, "PBEsol": 2.03, "RPBE": 1.8}, {"member": "asymmetric 47° boundary (-3 7 -6)/(-3 1 -6)", "note": "Fewer than two of the independent searches ended on a form that r²SCAN puts within 0.03 J/m² of this one, so a lower one may well exist. In r²SCAN, PBEsol, LAK and PBEsol+SOC: a crystal has few channels. ", "r²SCAN": 2.27, "PBEsol": 2.23, "RPBE": 2.0}, {"member": "asymmetric 50° boundary (-3 0 1)/(-5 -1 8)", "note": "Fewer than two of the independent searches ended on a form that r²SCAN puts within 0.03 J/m² of this one, so a lower one may well exist. This conductor has so few channels that over a quarter find none across the boundary at the same wavevector of this repeat. A boundary with no short repeat may resist quite differently. In r²SCAN, PBEsol, LAK and PBEsol+SOC: a crystal has few channels. ", "r²SCAN": 2.32, "PBEsol": 2.33, "RPBE": 2.06}, {"member": "asymmetric 56° boundary (-1 1 -10)/(1 0 1)", "note": "Fewer than two of the independent searches ended on a form that r²SCAN puts within 0.03 J/m² of this one, so a lower one may well exist. In r²SCAN, PBEsol, LAK and PBEsol+SOC: a crystal has few channels. ", "r²SCAN": 2.48, "PBEsol": 2.42, "RPBE": 2.18}, {"member": "asymmetric 59° boundary (-9 3 4)/(7 -1 -16)", "note": "Fewer than two of the independent searches ended on a form that r²SCAN puts within 0.03 J/m² of this one, so a lower one may well exist. In r²SCAN, PBEsol, LAK and PBEsol+SOC: a crystal has few channels. ", "r²SCAN": 2.42, "PBEsol": 2.4, "RPBE": 2.16}, {"member": "asymmetric 60° boundary (-9 3 4)/(-5 -1 20)", "note": "In r²SCAN another form, within 0.02 J/m² of this one, resists 28% more. In r²SCAN, PBEsol, LAK and PBEsol+SOC: a crystal has few channels. ", "r²SCAN": 1.66, "PBEsol": 1.61, "RPBE": 1.44}, {"member": "asymmetric 64° boundary (7 -5 10)/(3 -1 22)", "note": "Fewer than two of the independent searches ended on a form that r²SCAN puts within 0.03 J/m² of this one, so a lower one may well exist. In r²SCAN, PBEsol, LAK and PBEsol+SOC: a crystal has few channels. ", "r²SCAN": 2.43, "PBEsol": 2.4, "RPBE": 2.15}, {"member": "asymmetric 67° boundary (-4 7 -1)/(1 -6 13)", "note": "In r²SCAN, PBEsol, LAK and PBEsol+SOC: a crystal has few channels. ", "r²SCAN": 2.26, "PBEsol": 2.2, "RPBE": 1.99}, {"member": "asymmetric 70° boundary (1 -1 0)/(5 -1 -12)", "note": "In r²SCAN, PBEsol, LAK and PBEsol+SOC: a crystal has few channels. ", "r²SCAN": 1.82, "PBEsol": 1.75, "RPBE": 1.6}, {"member": "asymmetric 83° boundary (1 0 -1)/(-3 3 -2)", "note": "This conductor has so few channels that over a quarter find none across the boundary at the same wavevector of this repeat. A boundary with no short repeat may resist quite differently. In r²SCAN, PBEsol, LAK and PBEsol+SOC: a crystal has few channels. ", "r²SCAN": 1.83, "PBEsol": 1.79, "RPBE": 1.61}, {"member": "asymmetric 88° boundary (9 2 -1)/(-4 3 -19)", "note": "In r²SCAN another form, within 0.02 J/m² of this one, resists 15% more. In r²SCAN, PBEsol, LAK and PBEsol+SOC: a crystal has few channels. ", "r²SCAN": 2.33, "PBEsol": 2.31, "RPBE": 2.08}, {"member": "asymmetric 91° boundary (9 -1 2)/(0 1 -5)", "note": "Fewer than two of the independent searches ended on a form that r²SCAN puts within 0.03 J/m² of this one, so a lower one may well exist. In r²SCAN, PBEsol, LAK and PBEsol+SOC: a crystal has few channels. ", "r²SCAN": 2.27, "PBEsol": 2.26, "RPBE": 2.02}], "agreement": {"margin": 0.03, "all methods": {"on_each_member's_sign": {"agree": 13, "disagree": 0}, "on_each_pair's_order": {"agree": 66, "disagree": 0, "too_close_to_tell": 12}}, "PBEsol against r²SCAN": {"on_each_member's_sign": {"agree": 13, "disagree": 0}, "on_each_pair's_order": {"agree": 67, "disagree": 0, "too_close_to_tell": 11}, "mean_difference": -0.0331, "mean_absolute_difference_as_percent_of_the_mean_size": 1.6, "mean_absolute_difference_in_changes_between_members_as_percent_of_their_mean_size": 10.2}, "RPBE against r²SCAN": {"on_each_member's_sign": {"agree": 13, "disagree": 0}, "on_each_pair's_order": {"agree": 67, "disagree": 0, "too_close_to_tell": 11}, "mean_difference": -0.255, "mean_absolute_difference_as_percent_of_the_mean_size": 11.6, "mean_absolute_difference_in_changes_between_members_as_percent_of_their_mean_size": 11.3}}}]}